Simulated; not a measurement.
{"formula": "Ca3Zn3Te2O12", "space_group": "Ia-3d", "property": "point defect", "of": {"defect": "La on Ca's site"}, "method": {"name": "HSE06 supercell at one k-point, with the atoms held where r²SCAN left them after a search in PBEsol, and corrected for its size", "program": "VASP 6.6.1, with our DFT code for the band gap and the permittivities, and pydefect 0.10.1 for the correction"}, "notes": ["Charges from +1 to −1 were calculated, in a supercell of 80 atoms whose images lie 10.9 Å apart. There, at one mean-value k-point, away from Γ, VASP relaxed eleven defect structures with PBEsol, and then, with r²SCAN, the best at each charge that the defect held. A relaxation stops, often at its first step in the second functional, once it is predicted to gain under 4 meV more in the first or 8 meV in the second, and that gain is counted. One that runs out of steps may have up to 50 meV left. The size correction (after Kumagai and Oba) uses a static permittivity of 10.1.", "This La has its usual valence at a charge of +1, so at −1 the last electrons may be trapped on the host's atoms beside it. Only the nearest neighbours are listed, so longer bonds may be left out.", "The remaining notes are on the crystal's structure and ground state.", "The gap in r²SCAN is typically 20 to 30% too narrow, by our tests."], "caution": "Some of these results are doubtful; see the notes after them.", "structure": {"cell": {"a": 12.575}, "sites": [["Ca", "24c", 0.125, 0, 0.25], ["Zn", "24d", 0.375, 0, 0.25], ["Te", "16a", 0, 0, 0], ["O", "96h", 0.0268, 0.0499, 0.6429]], "relaxed_in": "r²SCAN", "starting_structure": "a measured one from the Crystallography Open Database"}, "values": {"host_band_gap_eV": 4.23, "stable_charges": null, "transition_levels": [{"charges": "+1/-1", "above_valence_band_eV": null, "below_conduction_band_eV": null}]}, "ground_state": {"method": "r²SCAN", "program": "our DFT code", "energy_above_hull_meV_per_atom": 0, "magnetic_order": "none"}, "notes_on_the_results": {"notes": ["VASP then ran HSE06 on two of the defect's structures and on the perfect cell, with the atoms held. Those are the states that were stable in r²SCAN or might become so, with any other spin that lay lowest in PBEsol but that neither of the two could hold, and the hybrid hasn't tested any other charge. The valence-band top is the perfect cell's highest level, moved by r²SCAN's step from its k-point to the true top, and the gap of 4.2 eV is HSE06's by our DFT code. These values leave out spin–orbit coupling, which hardly changes the ground state's gap.", "The study in r²SCAN has these doubts. At a charge of −1, but for the move of the conduction-band bottom to HSE06's, electrons are bound hardly more deeply than in the perfect crystal, if at all, and may lie on the host. So that charge isn't counted. Whether a charge more negative than 0 is stable isn't known, since that turns on an energy that this method can't give. The hybrid ran only on its structures, so a level beside a charge of −1 isn't settled here either.", "As the Fermi level rises through the gap, the defect's charge seems to go from +1 to −1. (+1/−1) isn't settled: at a charge of 0, the search for a trapped electron found only one that has at most a quarter of its orbital on any one atom, and whose depth this method can't give. Such a carrier can still be a small polaron that one atom shares with its neighbours. By r²SCAN or r²SCAN+rVV10, with the self-interaction taken out, most that we examined had over two thirds of their orbital on seven atoms. Whatever that state's energy, the charges +1 and −1 cross 4.08 eV above the valence-band top and 0.15 eV below the conduction-band bottom, so the donor level is at least that deep. The charge of −1 may not be stable at all, since the state at a charge of 0 may lie lower.", "Counting from the valence-band top, the study from r²SCAN's energies, in the same gap, has (+1/−1) unsettled at 4.05 eV. Not all of that study's levels are settled.", "At a charge of +1, it has 8 O at 2.46 to 2.55 Å, where Ca had 8 O at 2.42 to 2.55 Å. At a charge of −1, it has 8 O at 2.32 to 2.62 Å, where Ca had 8 O at 2.42 to 2.55 Å.", "Where La has a partly filled d or f shell, its levels are less sure, since its structures and spins come from semilocal functionals, and a hybrid too can misplace such a shell. At a charge of −1 the extra electrons spread widely from each of the search's usual starting structures that settled in PBEsol, whose conduction band lies too low. So four distorted starting structures were relaxed again at a k-point where that band lies 0.77 eV higher. The lowest structure that kept those electrons localised was relaxed in r²SCAN at the usual k-point, and kept them there too.", "HSE06 often makes so wide a gap too narrow, by a few tenths of an eV or, in the widest, by over 2 eV, so levels may lie further from one edge or both than is given, and one just inside the true gap may be missed."], "on_the_method": {"known_error": "Twenty donors' levels were 0.13 eV from measured ones on average, but the eight deeper than 0.1 eV were 0.3 off and the worst 1.2."}}, "run_times": {"this_property": ["Our DFT code, r²SCAN single point (80 atoms, 3×3×3 k-mesh): 11 s on 16 vCPUs (AMD EPYC).", "Our DFT code, HSE06 single point (80 atoms, 2×2×2 k-mesh): 2.8 min on 32 vCPUs (AMD EPYC).", "Our DFT code, r²SCAN single point with band energies (80 atoms, 3×3×3 k-mesh, bands at 4 k-points): 17 s on 16 vCPUs (AMD EPYC).", "Our DFT code, r²SCAN DFPT Γ-point phonons, permittivity and Born charges with their ground state (80 atoms, 3×3×3 k-mesh, further k-points of its own for the field's response): 24 min on 16 vCPUs (Intel Xeon).", "pydefect, finite-size charge corrections, 16 runs: 1 to 3 s each on 4 vCPUs, summing to 37 s.", "Its runs, timed or not, include those on the perfect crystal, and the semilocal search for the defect's structures."]}}